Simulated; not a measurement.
{"formula": "AcPtBr", "space_group": "P-3m1", "property": "spin–orbit splittings at the band edges", "method": {"name": "r²SCAN with spin–orbit coupling", "program": "dft", "known_error": "In our tests on 11 semiconductors with no atom heavier than tellurium, r²SCAN's split-off energies were typically 5% under the measured ones (in Carrier and Wei, arXiv:cond-mat/0403409), while its gaps are usually too narrow, and its spin splittings have had only one test against measurement (Sakano et al., arXiv:1205.3005)."}, "notes": ["The bands, and so the gap, were made self-consistent with spin–orbit coupling, with no atom moved.", "The crystal has an inversion, which with time reversal keeps every level twofold, so no band's spins are split.", "Coordinates of k are in the reciprocal axes of the conventional cell.", "The remaining notes are on the crystal's structure and ground state.", "In our tests on compounds of Rh, Ir, Pd, Pt or Au with oxygen or a halogen, the gap in r²SCAN+rVV10 was typically 30 to 50% narrower than HSE06's, which may itself be too wide."], "values": {"r²SCAN_gap_without_the_coupling_eV": 1.12, "r²SCAN_gap_with_the_coupling_eV": 1.07, "valence_top_at": "near k = (0.18, 0.18, 0)", "conduction_bottom_at": "K", "valence_spin_splitting_meV": 0, "valence_spin_splitting_coefficient_α_eV_Å": 0, "conduction_spin_splitting_meV": 0, "conduction_spin_splitting_coefficient_α_eV_Å": 0}, "structure": {"cell": {"a": 4.484, "c": 10.852}, "sites": [["Pt", "2d", "1/3", "2/3", 0.0358], ["Ac", "2c", 0, 0, 0.1867], ["Br", "2d", "1/3", "2/3", 0.6361]], "relaxed_in": "r²SCAN+rVV10", "starting_structure": "a calculated one from the Alexandria database"}, "ground_state": {"method": "r²SCAN+rVV10", "program": "dft", "energy_above_hull_meV_per_atom": 54, "magnetic_order": "none"}, "notes_on_the_results": {"notes": ["Without the coupling, neither edge is a threefold level that lies clear of the other bands, so no split-off energy is given.", "The remaining notes are on the crystal's structure and ground state.", "The crystal's relaxation began in space group C2/m with 6 atoms in the primitive cell, and ended within 0.03 Å of the higher symmetry of space group P-3m1."]}, "run_times": {"this_property": ["r²SCAN single point, 2 runs (6 atoms): 13 s (50 k-points) and 28 s (225 k-points) on 4 vCPUs (Intel Xeon).", "r²SCAN single point with band energies, 4 runs (6 atoms, 50 k-points): from 15 s (bands at 45 k-points) to 35 s (bands at 106 k-points) on 4 vCPUs (Intel Xeon), summing to 94 s.", "r²SCAN+SOC single point with band energies (6 atoms, 50 k-points, with a search for the band edges over many further k-points): 5.9 min on 16 vCPUs (Intel Xeon).", "Together these used 1.7 vCPU-hours."]}}